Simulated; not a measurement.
{"formula": "MgFeBr4", "space_group": "C2/m", "property": "band gap", "method": {"name": "HSE06, without phonons or spin–orbit coupling", "program": "dft", "known_error": "In our tests on 44 magnetic insulators of 3d metals, HSE06 missed the measured gap, mostly an edge of absorption, by 0.7 eV on average, and was usually too wide."}, "notes": ["The least direct gap is taken within one spin.", "HSE06's band edges were sought on its k-mesh, at points where the ground state's bands lie at or near their edges, and where its own levels pointed to a narrower gap. So a place that symmetry doesn't fix is usually taken from those bands, and is only rough.", "Excitations within a partly filled d shell can absorb light far below this gap.", "Coordinates of k are in the reciprocal axes of the conventional cell.", "The remaining notes are on the crystal's structure and ground state.", "r²SCAN+U+rVV10 can choose the wrong magnetic order, or give one to a crystal that really has none.", "With a U, an order of the d orbitals can distort a crystal far more than it really does."], "caution": "The crystal's structure or ground state is in some doubt; see the notes after the results.", "structure": {"cell": {"a": 6.613, "b": 3.777, "c": 12.706, "beta": 100.27}, "sites": [["Mg", "2a", 0, 0, 0], ["Fe", "2d", 0, 0.5, 0.5], ["Br", "4i", 0.2059, 0, 0.6186], ["Br", "4i", 0.3744, 0, 0.1208]], "relaxed_in": "r²SCAN+U+rVV10 (U = 2.5 eV on Fe)", "starting_structure": "a calculated one, made by putting other elements into a structure from the Materials Project or the Crystallography Open Database and relaxing it with the learned potential PET-OMat"}, "values": {"band_gap_eV": 3.22, "gap_type": "indirect", "valence_top_at": "near k = (0.5, 0.3, −0.5)", "conduction_bottom_at": "zone-boundary point k = (0.5, 0.5, 0)", "least_direct_gap_eV": 3.29, "least_direct_gap_at": "zone-boundary point k = (0.5, 0.5, 0)", "sizes_of_the_largest_moments_within_atomic_spheres_μB": {"Fe": 3.65}}, "ground_state": {"method": "r²SCAN+U+rVV10", "program": "dft", "energy_above_hull_meV_per_atom": 1, "band_gap_eV": 2.62, "magnetic_order": "ferromagnetic", "kind_of_order_is_decided_in_this_method": false}, "notes_on_the_results": {"notes": ["Both edges belong to the minority spin.", "The remaining notes are on the crystal's structure and ground state.", "The crystal's structure is within 0.1 Å of space group R-3m.", "The crystal's relaxation began in space group R-3m with 6 atoms in the primitive cell, and didn't keep that symmetry.", "The magnetic order is undecided, since the lowest states are too close to rank with confidence."]}, "run_times": {"this_property": ["HSE06 single point with band energies (6 atoms, 60 k-points, bands at 6 k-points, spin-polarised): 34 s on 16 vCPUs (AMD EPYC)."]}}